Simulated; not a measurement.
{"formula": "SrRhZn3", "space_group": "P4/nmm", "property": "barrier to an atom's migration", "of": {"atom": "Sr", "mechanism": "vacancy", "path": "the easiest that leads in all three directions"}, "method": {"name": "r²SCAN in a supercell, on paths from nudged elastic bands in the learned potential PET-MAD", "program": "The DFT code, with UPET 0.3.1 and ASE 3.30 for the paths", "known_error": ""}, "notes": ["The barrier is the least energy, above the lowest form of one isolated vacancy, at which the hops that were found join into one network in three directions. The energy to make the vacancy, its binding to other defects, and zero-point motion are left out.", "The supercell has 80 atoms and repeats every 12.8 Å, with the crystal's lattice held. The vacancy is neutral, since the crystal is a metal.", "The potential's own figures come from structures that the learned potential PET-MAD relaxed and DFT didn't. The potential was trained on r²SCAN.", "Only hops between Sr's own sites were tried, though in an alloy a path through another element's may be lower.", "The search follows a limited number of forms and hops, and can miss a lower path.", "Fixed settings of the search for hops, unless a run says otherwise: BFGS relaxes the defect's forms to 0.015 eV/Å or for 150 steps, whichever comes first. Each hop is first relaxed halfway along, in up to 5 of the roomiest ways past the atoms in between. Only hops that may bear on a barrier, and a few more, get a band, by one of those ways. Another way gets one only if its middle lies below that band's top, so a lower way can be missed. A band starts with 5 to 9 images between its ends, and has springs of 1 eV/Å² and the improved tangent. FIRE moves it to 0.3 eV/Å or for 25 steps, and then, with its top image climbing and looser limits for the others, to 0.04 eV/Å or for 80 steps. A band that passes a resting place is split there. A top image that hasn't settled is then moved on its own, by BFGS. A hop is given up if its ends relax to other places, if over 0.12 eV/Å is left on its top image, or if an atom jumps over 2.2 Å between images. In a larger cell BFGS relaxes each form and saddle to 0.01 eV/Å or for 110 steps, with a saddle kept from moving along its unstable mode, or along its band if none is found. It counts as lost there if its fastest atom's distance to one of its 4 nearest neighbours changes by over 0.3 Å. Any band still running 120 minutes into the search is stopped, and so is any relaxation at 180 minutes.", "Fixed settings of the denser bands in PET-MAD: up to 12 hops that still have no saddle, and may decide the easiest path or the barrier that was asked for, get such bands from two starts, and keep the lower. Those have 7 to 35 images between their ends, whatever number the run has set, and springs of 5 eV/Å². FIRE moves them whole for up to 250 steps, and only then do their top images climb, by BFGS. They are given up 220 minutes into the search, and in this potential the search's other two limits on time are 180 minutes longer than usual.", "Fixed settings of DFT's correction of a hop: it takes up to 10 quasi-Newton steps, which start from the potential's force constants and move no atom over 0.2 Å. They end once the next is predicted to change the energy by under 0.02 eV, or 0.06 after the last that is allowed, and that change is added. A saddle whose first forces reach 0.15 eV/Å (rms) is also tested by a step off it, if any step is left."], "caution": "Some of these results are doubtful; see the notes after them.", "values": {"barrier_in_all_three_directions_eV": 1.78, "hops_calculated_in_DFT": [{"between": "two Sr sites", "length_Å": 5.05, "direction": "along c", "saddle_above_the_lowest_form_eV": 1.05}, {"between": "two Sr sites", "length_Å": 4.52, "direction": "along ⟨110⟩", "saddle_above_the_lowest_form_eV": 1.78}, {"between": "two Sr sites", "length_Å": 6.77, "direction": "along ⟨112⟩", "saddle_above_the_lowest_form_eV": 1.99}], "neighbours_of_the_moving_atom": {"at_the_limiting_saddle": "2 Rh at 2.89 Å and 4 Zn at 2.89 to 2.98 Å", "nearest_other_atom_there": "Zn at 3.83 Å", "nearest_Rh_there_had_they_not_moved": "2.75 Å", "nearest_Rh_when_it_is_on_its_lattice_site": "4 at 3.56 Å"}, "by_the_learned_potential_alone": {"barrier_in_all_three_directions_without_size_correction_eV": 2.01, "energies_along_the_limiting_hop_without_size_correction_eV": [0.0, 0.2, 0.73, 1.34, 1.85, 2.01, 1.84, 1.3, 0.71, 0.21, 0.0], "limiting_hop_bows_by_Å": 0.0}}, "structure": {"origin_choice": 2, "cell": {"a": 6.386, "c": 5.05}, "sites": [["Sr", "2a", 0.75, 0.25, 0], ["Rh", "2c", 0.25, 0.25, 0.3121], ["Zn", "2c", 0.25, 0.25, 0.8219], ["Zn", "4e", 0, 0, 0.5]], "relaxed_in": "r²SCAN", "starting_structure": "a calculated one from the Open Quantum Materials Database"}, "ground_state": {"method": "r²SCAN", "program": "dft", "energy_above_hull_meV_per_atom": 4, "magnetic_order": "none"}, "notes_on_the_results": {"notes": ["The barrier isn't corrected for the strain between the defect and its periodic copies, which is often worth 0.1 eV. The potential's correction, from a cell of 320 atoms (18.1 Å), wasn't applied, since the potential misses r²SCAN's energy for a form or saddle here by over 0.2 eV. With the larger cell's energies, the potential's own barrier would go from 2.01 to 2.15 eV. No elastic band was run there, and its forms and saddles were only relaxed again, so one of them may have turned into another.", "On the potential's vacancy and saddle, r²SCAN found forces of 0.06 eV/Å (rms). Relaxing them in r²SCAN moved atoms by up to 0.16 Å. That took 2 steps for the vacancy and 1 step for the saddle.", "Of 4 candidate hops, the potential has a finished band for 3. Those with no finished band include one of 6.39 Å along a, whose roughly relaxed middle lies at 2.90 eV.", "The easiest path, which crosses the crystal along c, takes 1.05 eV, by a calculation that rests partly on structures which only the potential relaxed.", "In the supercell the potential has 1.81 eV for the saddle that limits its own easiest path, and on the same structures, with no atom moved, a second potential, PET-OMat, has 1.82 eV."]}, "run_times": {"this_property": ["The learned potential PET-MAD, relaxations and nudged elastic bands for a vacancy's hops, then single points of the smaller cell in PET-OMat (79 atoms, at least 3 paths, minima and saddles relaxed again with 319 atoms): 34 min on 16 vCPUs (Intel Xeon).", "The learned potential PET-MAD, finite-difference Hessian to precondition DFT's steps, 4 runs (79 atoms): 56 s to 1.8 min each on 4 vCPUs, summing to 5.8 min.", "r²SCAN single point, 12 runs (79 atoms, 32 k-points): 47 s to 4.4 min each on 16 vCPUs, summing to 29 min.", "Together these used 17 vCPU-hours."]}}